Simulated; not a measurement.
{"formula": "Ti5S4", "space_group": "I4/m", "property": "relaxed structure and formation energy", "method": {"name": "r²SCAN", "program": "dft", "known_error": "On compounds other than oxides and halides in our tests, it missed measured formation enthalpies by 0.06 eV per atom and volumes by 1.6% on average. Its competing phases and elements may have used any of our builds. Put on one zero, their energies agreed within 0.13 meV per atom in nine of ten, but about one magnetic run in fifty ended in another state."}, "notes": ["A learned potential took the relaxation's first steps, and DFT finished it. No distortion of lower symmetry was looked for, except any that an order of spins or orbitals brings, so the crystal may be unstable against one.", "The hull is built from a list of measured and predicted phases of these elements, in the same method. Most of those were relaxed by a learned potential and then loosely by DFT, which in a few left the potential's cell as it was.", "In our tests the cohesive energies of 22 transition metals missed by 0.4 eV per atom on average, and a compound carries its elements' errors in proportion.", "The states at the Fermi level are averaged over about 0.1 eV.", "A label such as Ti1 counts that element's sites, in the structure's order.", "The formation energy is relative to ω-Ti (lower in r²SCAN than its usual form) and orthorhombic S₈.", "Our list of phases has no other structure of this formula, so none was compared."], "values": {"formation_energy_eV_per_atom": -1.42, "energy_above_hull_meV_per_atom": 84, "cohesive_energy_eV_per_atom": 5.34, "band_gap_eV": 0.0, "states_at_fermi_level_per_eV_per_atom": 0.82, "unenhanced_sommerfeld_coefficient_mJ_per_K2_per_mol_of_atoms": 1.93, "density_g_per_cm3": 4.12, "volume_Å3_per_atom": 16.45, "magnetic_order": "none", "dimensions_of_bonding": 3, "is_polar": false, "nearest_neighbours_Å": {"Ti–S": 2.46}, "neighbours": {"Ti1": "4 S at 2.53 Å and 10 Ti (8 at 2.78 and 2 at 3.37 Å)", "Ti2": "5 S (1 at 2.46, 2 at 2.47 and 2 at 2.52 Å) and 8 Ti at 2.78 to 3.37 Å", "S": "6 Ti at 2.46 to 2.53 Å"}, "lowest_mixture_of_other_formulas": [{"formula": "TiS", "space_group": "P-6m2", "share_of_atoms": 0.667, "formation_energy_eV_per_atom": -1.651, "structure_is_from": "the Materials Project"}, {"formula": "Ti2S", "space_group": "Pnnm", "share_of_atoms": 0.333, "formation_energy_eV_per_atom": -1.209, "structure_is_from": "the Materials Project"}], "energy_above_that_mixture_meV_per_atom": 84}, "structure": {"cell": {"a": 9.378, "c": 3.366}, "sites": [["Ti", "2a", 0, 0, 0], ["Ti", "8h", 0.301, 0.3739, 0], ["S", "8h", 0.063, 0.2624, 0]], "relaxed_in": "r²SCAN", "before_relaxation": {"source": "a calculated one from the Open Quantum Materials Database", "space_group": "I4/m", "cell": {"a": 9.397, "c": 3.349}, "sites": [["Ti", "2a", 0, 0, 0], ["Ti", "8h", 0.3015, 0.3728, 0], ["S", "8h", 0.0614, 0.2634, 0]]}}, "notes_on_the_results": {"notes": ["Through its 4 S, Ti1 shares edges with 8 Ti, and corners with 4 Ti (Ti–S–Ti 129°). Through its 5 S, Ti2 shares edges with 8 Ti, and corners with 9 Ti (Ti–S–Ti 129 to 138°).", "The relaxed crystal is itself among the listed phases, one built by analogy with a form of Ti₅Se₄.", "No lower state came from starting with parallel or opposed spins."]}, "run_times": {"relaxation_and_ground_state": ["The learned potential PET-MAD, first guess at the structure, which DFT may not use (9 atoms): 11 s on 4 vCPUs (AMD EPYC).", "r²SCAN single point, 14 runs: from 5 s (9 atoms, 320 k-points, light settings) to 80 s (18 atoms, 162 k-points, spin-polarised, light settings) on 4 vCPUs, summing to 5.0 min.", "r²SCAN single point, 3 runs (spin-polarised, light settings): from 6 s (18 atoms, 162 k-points) to 17 s (18 atoms, 160 k-points) on 16 vCPUs (AMD EPYC), summing to 30 s.", "r²SCAN single point (18 atoms, 160 k-points, spin-polarised, light settings): 4 s on one H100 GPU.", "r²SCAN relaxation (9 atoms, 324 k-points, 5 steps): 10 s on 4 vCPUs (Intel Xeon 6975P-C).", "r²SCAN single point with band energies (9 atoms, 324 k-points, bands at 201 k-points): 27 s on 4 vCPUs (Intel Xeon Platinum 8488C).", "Together these used 31 vCPU-minutes and 4 s of an H100."]}}